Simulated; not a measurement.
{"formula": "Rb3CeBi2Te6", "space_group": "C2/m", "property": "Bader charges", "method": {"name": "r²SCAN+rVV10, with Bader's analysis of the density", "program": "our DFT code", "known_error": "In our tests on over 100 crystals, our DFT code's and VASP's mean charges of an element differed by 0.01 e in the median, and by about 0.3 e at most, in perchlorates, where our DFT code's match a calculation with all the electrons."}, "notes": ["A Bader charge is not an oxidation state: in a salt it's usually smaller, and in an alloy it also counts how the atoms share the space.", "Our own script averages the atoms' charges, and gives any maximum of the density on a bond between two like atoms of a non-metal or metalloid to those atoms.", "The values leave out spin–orbit coupling.", "The remaining notes are on the crystal's structure and ground state.", "r²SCAN leaves the 4f electron of trivalent Ce at the Fermi level, which can make an insulator a metal. A partly filled 4f shell has several states in r²SCAN, and a calculation can end in one that is up to 0.1 eV per atom above the lowest.", "The ground state's band edges weren't searched for again with spin–orbit coupling, so its gap with that may be too wide. The ground state's two gaps alone don't show whether spin–orbit coupling has inverted the bands.", "With spin–orbit coupling a gap in r²SCAN+rVV10 is usually too narrow, unless the bands are inverted, so it needn't be nearer the real one than the gap without.", "r²SCAN+rVV10 can choose the wrong magnetic order, or give one to a crystal that really has none."], "caution": "The crystal's structure or ground state is in some doubt; see the notes after the results.", "structure": {"cell": {"a": 7.978, "b": 13.819, "c": 8.86, "beta": 107.48}, "sites": [["Rb", "2a", 0, 0, 0], ["Rb", "4g", 0, 0.3345, 0], ["Ce", "2d", 0, 0.5, 0.5], ["Bi", "4h", 0, 0.1668, 0.5], ["Te", "4i", 0.23, 0, 0.7058], ["Te", "8j", 0.2382, 0.3307, 0.7063]], "relaxed_in": "r²SCAN+rVV10", "starting_structure": "a calculated one from the Alexandria database"}, "values": {"mean_charges_e": {"Rb": 0.77, "Ce": 1.72, "Bi": 0.91, "Te": -0.98}, "mean_basin_volumes_Å3": {"Rb": 30.2, "Ce": 23.3, "Bi": 26.8, "Te": 49.7}}, "ground_state": {"method": "r²SCAN+rVV10", "program": "our DFT code", "energy_above_hull_meV_per_atom": 6, "magnetic_order": "antiferromagnetic", "kind_of_order_is_decided_in_this_method": false}, "notes_on_the_results": {"notes": ["The remaining notes are on the crystal's structure and ground state.", "The magnetic order is undecided, since the states that were compared may fill their orbitals differently.", "Beside the open 4f shell of trivalent Ce, the gap in r²SCAN+rVV10 usually opens at the 4f levels, and one of this size was typically a third of HSE06's in our tests."]}, "run_times": {"this_property": ["Our DFT code, r²SCAN+rVV10 single point with Bader charges (24 atoms, 48 k-points, spin-polarised): 22 min on 16 vCPUs (Intel Xeon)."]}}